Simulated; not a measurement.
{"formula": "Mo2FePt", "space_group": "P4/mmm", "property": "magnetic moments under pressure", "method": {"name": "r²SCAN, from cells of slightly less and more volume with the shape and atoms relaxed, at 0 K", "program": "dft", "known_error": "In our tests of r²SCAN on three strongly magnetic metals, the net moment's fall with pressure was within 12% of the measured one in two of them, but three times too small in YFe₂, and in 29 crystals whose d ln m/d ln V was 1 or more, another meta-GGA found no magnetic order in half, and typically differed by a factor of two in the rest."}, "notes": ["The values leave out spin–orbit coupling.", "The remaining notes are on the crystal's structure and ground state.", "r²SCAN puts the magnetic metals Cr, Fe and Co too low in energy beside many of their compounds, so one that has been made can seem unstable, most of all where that element is among its competing phases.", "r²SCAN can give a metal moments that are too large, or that the real one lacks, and can choose the wrong order."], "structure": {"cell": {"a": 2.716, "c": 7.735}, "sites": [["Mo", "2g", 0, 0, 0.2308], ["Fe", "1c", 0.5, 0.5, 0], ["Pt", "1d", 0.5, 0.5, 0.5]], "relaxed_in": "r²SCAN", "starting_structure": "a calculated one from the Alexandria database"}, "values": {"log_moment_slope_with_log_volume": 2.85, "hydrostatic_bulk_modulus_GPa": 239}, "ground_state": {"method": "r²SCAN", "program": "dft", "energy_above_hull_meV_per_atom": 132, "magnetic_order": "antiferromagnetic"}, "notes_on_the_results": {"notes": ["With 2% less and more volume (steps of 0.02 in ln V), and the shape and atoms relaxed, in the same magnetic order, the pressure changes by +5.04 and −4.53 GPa, which is a bulk modulus of 239 GPa. Each 1% of volume changes a by 0.30% and c by 0.40%.", "The integral of the spin density's size, which is 0.65 μB per atom, changes by −5.61% when squeezed and by +5.80% when stretched, so d ln m/d ln V is 2.85."]}, "run_times": {"this_property": ["r²SCAN relaxation in a fixed cell, 7 runs (8 atoms, 800 k-points, spin-polarised): from 15 s to 28 s (both of those: 3 steps) on 16 vCPUs, summing to 2.5 min."]}}